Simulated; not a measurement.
{"formula": "CrBe12", "space_group": "I4/mmm", "property": "optical response and colour of a metal", "method": {"name": "r²SCAN", "program": "dft", "known_error": "In our tests on 21 metals, its reflectance near 633 nm missed the measured one by 4 percentage points in the median, but by 19 to 28 in copper, TiN and AuAl₂, and in an earlier test by 38 in VN."}, "notes": ["The spectrum is that of independent particles, without local fields or spin–orbit coupling. The free electrons' damping isn't calculated, but taken as 0.1 eV. The transitions between bands are smeared by 0.1 eV, and their lifetimes, which would smooth peaks and dips, are left out.", "A reflectance is a flat surface's at normal incidence, and the colour is that of its mirror reflection in daylight. They and ε are means over polarisations. The film is free-standing and has that mean ε, and the sunlight is AM1.5G. The sphere is far smaller than the wavelength, and a value for a range is a mean over photon energy. The dip is the lowest clear local minimum from 390 to 750 nm, and its place is only rough.", "These are the figures of the magnetic order that is given, and can change much with that order. The plasma energy and colour can be far off if the moments are false.", "The lowest plasmon is taken as the first energy at which ε₁ rises through zero with an ε₂ under 2, or under 5 if that zero is sharp. The strongest peak of energy loss can lie far higher. Over 8 eV ε₁ often grazes zero, so the plasmon can be many eV wide, and another zero could have counted. Its energy hasn't been tested against measurement.", "The remaining notes are on the crystal's structure and ground state.", "r²SCAN puts the magnetic metals Cr, Fe and Co too low in energy beside many of their compounds, so one that has been made can seem unstable, most of all where that element is among its competing phases.", "r²SCAN can give a metal moments that are too large, or that the real one lacks, and can choose the wrong order."], "values": {"unscreened_plasma_energy_of_free_electrons_eV": 4.41, "least_unscreened_plasma_energy_over_polarisations_eV": 3.89, "polarisation_of_plasmon_and_onset": "along c", "lowest_plasmon_eV": 19.86, "interband_onset_eV": null, "reflectance_percent": {"450 nm": 49, "550 nm": 46, "633 nm": 49, "650 nm": 50}, "permittivity_at_633_nm": {"ε1": 2.5, "ε2": 17}, "dip_in_reflectance": {"wavelength_nm": 540, "reflectance_percent": 45}, "interband_ε2": {"0.5 eV": 30, "0.75 eV": 24, "1 eV": 30, "1.25 eV": 26, "1.5 eV": 24, "2 eV": 16, "3 eV": 17, "5 eV": 12}, "colour_CIELAB": {"L*": 74, "a*": 3, "b*": -2, "C*": 4}, "sunlight_absorbed_by_an_opaque_piece_percent": 46, "daylight_through_a_10_nm_film_percent": 27, "width_of_hyperbolic_range_eV": 0.0, "absorption_of_a_small_sphere_in_water_um2_per_um3": {"400 to 700 nm": 13, "700 to 1350 nm": 5.5}, "mean_interband_ε2_from_800_to_2500_nm": 26}, "structure": {"cell": {"a": 7.229, "c": 4.118}, "sites": [["Cr", "2a", 0, 0, 0], ["Be", "8f", 0.25, 0.25, 0.25], ["Be", "8i", 0.349, 0, 0], ["Be", "8j", 0.2871, 0.5, 0]], "relaxed_in": "r²SCAN", "starting_structure": "a calculated one from the Materials Project"}, "ground_state": {"method": "r²SCAN", "program": "dft", "energy_above_hull_meV_per_atom": 7, "magnetic_order": "ferromagnetic"}, "notes_on_the_results": {"notes": ["The free electrons' plasma energy is 4.41 eV (3.9 across c and 5.3 along c). The plasmon is given for light polarised along c, where the crystal conducts best. That polarisation's ε₁ first rises through zero at 1.40 eV, but with an ε₂ of 23 that is too damped to count as a plasmon. The lowest zero that is sharp, or has little loss, is the plasmon at 19.86 eV.", "Up to 8 eV, the mean ε₂ of the transitions between bands has a local peak of 30 at 1.0 eV. For light polarised along c, the ε₂ of the transitions between bands is already over 1 at 0.3 eV, the lowest energy that is looked at, so no onset is given. A clear window, in which it stays under 1 just above the plasmon, is looked for only where the plasmon lies under 5 eV.", "At 633 nm, depending on the polarisation, it reflects 47% across c and 52% along c, a contrast of 4 points by the unrounded values.", "The absorption of a small sphere of it in water has no strong, clear peak between 0.5 and 5 eV, but rises to 45 μm² per μm³ by 5 eV. The sphere's plasmon needs ε₁ near −3.5 and a small ε₂.", "From 0.74 eV to 1.40 eV, ε₁ is negative for one polarisation and positive for another, and that is the widest of several such stretches. But to count as hyperbolic it has to be larger in size than ε₂ in both, and no such range is 0.05 eV wide. Within that stretch it comes nearest at 0.86 eV, where ε is 6.1 + 32i across c and −5.3 + 26i along c."]}, "run_times": {"this_property": ["r²SCAN single point with independent-particle optics (13 atoms, 864 k-points, 45 empty bands, spin-polarised): 69 s on 16 vCPUs (AMD EPYC)."]}}